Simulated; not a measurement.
{"formula": "LaRh2GeBi", "space_group": "P4/nmm", "property": "relaxed structure and formation energy", "method": {"name": "r²SCAN", "program": "dft", "known_error": "On compounds other than oxides and halides in our tests, it missed measured formation enthalpies by 0.06 eV per atom and volumes by 1.6% on average. Its competing phases and elements may have used any of our builds. Put on one zero, their energies agreed within 0.13 meV per atom in nine of ten, but about one magnetic run in fifty ended in another state."}, "notes": ["The values with spin–orbit coupling rest on a further run, with no atom moved. All the others leave it out. In our tests on four compounds of Pb, formation energies lay 0.12 eV per atom below measured enthalpies on average without the coupling, and 0.03 below with it.", "The hull is built from a list of measured and predicted phases of these elements, in the same method. Most of those were relaxed by a learned potential and then loosely by DFT, which in a few left the potential's cell as it was.", "In our tests the cohesive energies of 22 transition metals missed by 0.4 eV per atom on average, and a compound carries its elements' errors in proportion.", "Without spin–orbit coupling, which lowers free atoms of Tl, Pb, Bi and Po, the cohesive energy is too high.", "The states at the Fermi level are averaged over about 0.1 eV.", "A label such as Rh1 counts that element's sites, in the structure's order.", "Our list of phases has no other structure of this formula, so none was compared."], "values": {"formation_energy_eV_per_atom": -0.756, "energy_above_hull_meV_per_atom": 92, "cohesive_energy_eV_per_atom": 4.95, "band_gap_eV": 0.0, "states_at_fermi_level_per_eV_per_atom": 0.53, "unenhanced_sommerfeld_coefficient_mJ_per_K2_per_mol_of_atoms": 1.25, "density_g_per_cm3": 9.89, "volume_Å3_per_atom": 21.03, "magnetic_order": "none", "formation_energy_with_spin_orbit_eV_per_atom": -0.729, "band_gap_with_spin_orbit_eV": 0.0, "states_at_fermi_level_with_spin_orbit_per_eV_per_atom": 0.53, "dimensions_of_bonding": 3, "is_polar": false, "nearest_neighbours_Å": {"Rh–Ge": 2.49, "Rh–Bi": 2.68, "La–Ge": 3.25}, "neighbours": {"La": "4 Ge at 3.25 Å, 9 Rh (4 at 3.38, 1 at 3.51 and 4 at 3.70 Å) and 4 Bi at 3.45 Å", "Rh1": "4 Bi at 2.69 Å, 4 Rh at 3.14 Å and 4 La at 3.70 Å", "Rh2": "4 Ge at 2.49 Å, 1 Bi at 2.68 Å and 5 La (4 at 3.38 and 1 at 3.51 Å)", "Ge": "4 Rh at 2.49 Å, 4 Ge at 3.14 Å and 4 La at 3.25 Å", "Bi": "5 Rh (1 at 2.68 and 4 at 2.69 Å) and 4 La at 3.45 Å"}, "lowest_mixture_of_other_formulas": [{"formula": "LaRh6Ge4", "space_group": "P-6m2", "share_of_atoms": 0.55, "formation_energy_eV_per_atom": -0.785, "structure_is_from": "the Materials Project"}, {"formula": "LaBi", "space_group": "Fm-3m", "share_of_atoms": 0.233, "formation_energy_eV_per_atom": -1.312, "structure_is_from": "the Materials Project"}, {"formula": "La2Rh3Bi2", "space_group": "I2_13", "share_of_atoms": 0.117, "formation_energy_eV_per_atom": -0.778, "structure_is_from": "Alexandria"}, {"formula": "RhBi", "space_group": "P6_3/mmc", "share_of_atoms": 0.1, "formation_energy_eV_per_atom": -0.192, "structure_is_from": "the Materials Project"}], "energy_above_that_mixture_meV_per_atom": 92}, "structure": {"origin_choice": 2, "cell": {"a": 4.436, "c": 10.686}, "sites": [["La", "2c", 0.25, 0.25, 0.2772], ["Rh", "2a", 0.75, 0.25, 0], ["Rh", "2c", 0.25, 0.25, 0.606], ["Ge", "2b", 0.75, 0.25, 0.5], ["Bi", "2c", 0.25, 0.25, 0.857]], "relaxed_in": "r²SCAN", "before_relaxation": {"source": "a guess, made by putting other elements into a structure that a learned potential had relaxed, and scaling its cell", "space_group": "P4/nmm", "origin_choice": 2, "cell": {"a": 4.421, "c": 10.851}, "sites": [["La", "2c", 0.25, 0.25, 0.2477], ["Rh", "2a", 0.75, 0.25, 0], ["Rh", "2c", 0.25, 0.25, 0.6402], ["Ge", "2b", 0.75, 0.25, 0.5], ["Bi", "2c", 0.25, 0.25, 0.8694]]}}, "notes_on_the_results": {"notes": ["DFT reaches this structure both by itself and after a learned potential has taken the relaxation's first steps. No distortion of lower symmetry was looked for, except any that an order of spins or orbitals brings, so the crystal may be unstable against one.", "The formation energy is relative to double hcp La, fcc Rh, diamond Ge and rhombohedral Bi.", "No lower state came from starting with parallel or opposed spins. The first, coarse run had moments, which died in the relaxation."]}, "run_times": {"relaxation_and_ground_state": ["The learned potential PET-MAD, first guess at the structure, which DFT may not use (10 atoms): 12 s on 4 vCPUs (AMD EPYC).", "r²SCAN single point, 9 runs: from 8 s (10 atoms, 144 k-points, light settings) to 27 s (20 atoms, 72 k-points, spin-polarised, light settings) on 4 vCPUs (AMD EPYC), summing to 2.4 min.", "r²SCAN single point, 2 runs (20 atoms, 72 k-points, spin-polarised, light settings): 15 to 19 s each on 16 vCPUs (AMD EPYC).", "r²SCAN relaxation, 2 runs (10 atoms, 196 k-points, spin-polarised, 6 steps): 11 to 16 s each on 16 vCPUs (AMD EPYC).", "r²SCAN relaxation, 2 runs (10 atoms, 72 k-points, spin-polarised, 7 steps): 33 to 43 s each on 4 vCPUs (AMD EPYC).", "r²SCAN single point with band energies (10 atoms, 256 k-points, bands at 121 k-points): 9 s on 16 vCPUs (AMD EPYC).", "r²SCAN single point with density of states (10 atoms, 147 k-points, 1,176-point k-mesh for the density of states): 8 s on 16 vCPUs (AMD EPYC).", "r²SCAN+SOC single point with density of states (10 atoms, 147 k-points, 1,176-point k-mesh for the density of states): 29 s on 16 vCPUs (AMD EPYC).", "Together these used 44 vCPU-minutes."]}}